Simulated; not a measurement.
{"film": "amorphous In–Ga oxide (In:Ga = 3:1)", "defect": "an added O₂ molecule", "series": "O₂ molecules in amorphous In–Ga oxide (In:Ga = 3:1), from site to site", "method": "Plane-wave PAW DFT in our DFT code, at the one k-point (¼, ¼, ¼) and at the film's own fixed lattice. r²SCAN found the structures, with the middle of a smooth cutoff at 330 eV in the searches and then at 540 eV. HSE06, DD-PBE0 and HISS are single points at those structures, at 510 eV. DD-PBE0 has 1/ε∞ = 0.255 of exact exchange, by the film's calculated ε∞, and HISS is a double range-separated hybrid. An even number of electrons was relaxed without spin, and then tested for a lower magnetic state in r²SCAN, but not in the hybrids. \"HSE06, relaxed\" is no single point, but has each structure converged again in HSE06. At each charge DFT relaxed starting structures about the site. Where a first round of those gave a form of the wanted sort, with an even number of electrons, a learned potential proposed more. The lowest form of that sort was taken, which needn't be the lowest in the cell. Where hops were searched, it then settled, step by step, into any lower minimum that it reaches with its charge kept, either over less than 0.2 eV or, if that minimum is no hop away, by a way no higher than its lowest hop. The film wasn't annealed about it. The two added O stay bonded: as a molecule at 0, a superoxide at −1 and a peroxide at −2. Unlike other even forms, the molecule was relaxed with spin, as a triplet, and has to keep at least 1.4 of its spin of 2 on its own atoms. Two separate added O may lie lower, and so may the charge −4, as two oxide ions. The first starts lay within about 3.5 Å of the chosen O, and were followed wherever they relaxed to. No dispersion correction was added, which would lower a molecule's energy in the film. Its turning and rattling are treated as harmonic vibrations, which is crude in a wide void. A formation energy has the Fermi level at the same method's conduction edge, counts O from ½O₂ at rest, and has Kumagai and Oba's correction for a charge's images. A level (q/q′) is the Fermi level at which those charges' lowest forms tie. Unless they say otherwise, levels are counted from the same method's conduction edge in the perfect cell, with its atoms at rest, so a positive one is in the band. The valence edge is that cell's highest filled level, and a level under it means that the holes would rather be in the band. Two charges' forms may lie at different places, and what is calculated from both then includes the energy of that move. The edges are from a 2×2×2 mesh through Γ. Electrons that spread over more than a quarter of the atoms are the band's, and give no value. Atoms' charges and spins, lengths and harmonic wavenumbers are r²SCAN's, the last with all but the defect's own atoms held. A free energy adds the ideal gases, those atoms' modes and an O₂'s spin states, less the chosen O's three modes for each O of the film that those atoms include or replace, and no other change in the film's vibrations or edges. To see whether the glass itself had relaxed, each of r²SCAN's forms was undone and relaxed, which can miss a gain. A form one hop away wasn't, and may include one. It's the end of a hop that was recorded, and others may end lower. In, Ga and Zn count as bonded to O, F or N within 2.65, 2.35 and 2.5 Å, and to Cl within 0.35 more. Two anions are bonded within 2.1 Å, or 2.3 with Cl. A metal's count of O leaves out an added O₂. Its bond to O is broken or made if it passes that length by 0.15 Å on both sides. Coordinates are in Å from the middle of the defect's anions, or from the O that has most of a lone hole, as are a form's distances to the chosen site and to other forms. The film's change leaves out any atom that is added or taken out, with its bonds.", "film's_making": "The film is modelled by 8 cubic, periodic and stoichiometric cells of 180 atoms, with no surface and no hydrogen of their own. A learned potential cooled each from a melt, at 10 K/ps from 1,900 to 700 K, at no pressure. r²SCAN relaxed the cells to zero pressure, though a cube keeps a shear stress of about 1 GPa, and aged them: it put a vacancy (neutral, and +2) or a proton at each O, or a hydride beside each metal atom, relaxed, undid that and relaxed again, and kept any form that was over 0.04 eV lower with no O–O or metal–metal bond. A wider search can still find lower ones. A sputtered or ALD film isn't made so, and its structure may differ.", "known_errors": "At 30 sites of ten such defects in three compositions, r²SCAN's search was repeated with up to twice the starts and other random shakes. Of their 55 forms, 51 kept their energy within 0.05 eV. The other four differed by 0.3 to 0.5 eV (20 to 35% of r²SCAN's mean gap), two each way, so a search can miss a lower form. In cells four times as large, relaxed again in r²SCAN at the lower cutoff and with no new search, 55 formation energies moved by 0.13 eV, and 39 levels by 0.12 (root mean squares; both about 9% of that gap). Those of charged added O, of two holes and of two trapped electrons moved by up to 0.5. At the same structures, 16 r²SCAN levels differed in VASP by 0.04 eV, and 47 formation energies by 0.08 (root mean squares; 3 and 6% of that gap). From each method's conduction edge, 27 two-electron levels of added O, and of N, F or Cl in an O's place, lay on average 0.60 eV higher in r²SCAN than in the RPA with G₀W₀'s edge, and 0.42 higher in HSE06 (20 and 14% of G₀W₀'s gap). DD-PBE0's and HISS's differed from the RPA's by 2 and 4% of it (root mean squares).", "lab_check": "No energy or level of this defect in an amorphous film was compared with a measurement, so those and their trends with composition are unchecked. We found no sound measured energy of a peroxide of In, Ga or Zn. In crystals, the enthalpies of making Li₂O₂, SrO₂ and BaO₂ from their metals' oxides and O₂ were compared with measured ones, at 298 K and with r²SCAN's harmonic modes. HSE06's were too high by 0.29 eV for each added O (a root mean square; 49% of their size), which misses our bar of 0.2 eV, DD-PBE0's by 49%, HISS's by 41% and r²SCAN's by 27%. HSE06's changes between metals were off by 17% of the measured changes, within our bar of 50%. HSE06's gap of amorphous InGaZnO₄ is 21% under measured ones, and DD-PBE0's and HISS's are 8 to 9% over.", "cell": {"atoms": "In54 Ga18 O108", "side_Å": 13.27, "film's_density_g/cm³": 6.51}, "site": "cell 1, site 112, an O that was chosen beside its cell's widest void", "cell's_gap_eV": {"r²SCAN": 1.26, "HSE06": 2.26, "DD-PBE0": 3.0, "HISS": 3.22, "HSE06, relaxed": 2.33}, "calculated_static_permittivity_in_the_correction": 15.0, "charges": [{"charge": "0", "starting_structures": "28, of which 4 shared their charge with a band, or had another spin on the molecule", "it_is": "a triplet O₂ molecule", "bonds": ["O–O at 1.218 Å"], "its_anions": [{"atom": "O", "its_metals_(and_how_many_O_each_has)": "none", "Bader_charge_e": -0.03, "spin": 0.93}, {"atom": "O", "its_metals_(and_how_many_O_each_has)": "none", "Bader_charge_e": -0.17, "spin": 0.79}], "from_the_chosen_site_Å": 2.5, "film's_change": {"furthest_move": "O by 0.30 Å"}, "its_own_atoms'_wavenumbers_cm⁻¹": [1476, 282, 261, 170, 128, 98], "formation_energy_eV": {"r²SCAN": 0.9, "HSE06": 1.42, "DD-PBE0": 1.4, "HISS": 1.37}, "to_add_for_a_free_energy_eV": {"against": "0.2 bar of O₂", "100 °C": 0.65, "250 °C": 0.89}}, {"charge": "−1", "starting_structures": "14, of which 2 shared their charge with a band, or had another spin on the molecule", "it_is": "a superoxide ion", "bonds": ["O–O at 1.313 Å"], "its_anions": [{"atom": "O", "its_metals_(and_how_many_O_each_has)": "In at 2.33 Å (6 O), In at 2.47 Å (5 O)", "Bader_charge_e": -0.39, "spin": 0.45}, {"atom": "O", "its_metals_(and_how_many_O_each_has)": "In at 2.24 Å (6 O)", "Bader_charge_e": -0.4, "spin": 0.46}], "from_the_chosen_site_Å": 3.13, "film's_change": {"furthest_move": "O by 0.58 Å", "move_over_0.5_Å": "1 O"}, "atoms_within_3.5_Å_xyz": "O 0.41 -0.50 -0.10; O -0.41 0.50 0.10; In -2.38 0.07 1.09; O -2.07 -1.61 -0.34; In -0.29 -2.56 0.73; O 1.81 1.76 0.88; In 2.59 -0.25 1.05; O 1.26 -1.36 2.23; O -1.00 1.51 2.36; O 0.26 2.05 -2.14; Ga 0.24 2.63 1.43; O -1.39 -1.45 2.25; O -0.87 -0.55 -2.96; O 2.99 -0.55 -0.95; O -2.84 1.11 -0.90; In 0.06 -0.03 3.37; In 2.21 2.29 -1.31", "its_own_atoms'_wavenumbers_cm⁻¹": [1216, 445, 322, 252, 218, 199], "highest_filled_Kohn–Sham_level,_where_it's_over_the_valence_edge_and_lies_at_the_defect,_from_the_conduction_edge_eV": {"r²SCAN": -0.44, "HSE06": -1.55, "DD-PBE0": -2.3, "HISS": -2.61, "HSE06, relaxed": -1.49}, "formation_energy_eV": {"r²SCAN": 0.75, "HSE06": 1.03, "DD-PBE0": 0.69, "HISS": 0.47, "HSE06, relaxed": 0.99}, "of_which_the_images'_correction_in_r²SCAN_eV": 0.07, "to_add_for_a_free_energy_eV": {"against": "0.2 bar of O₂", "100 °C": 0.73}}, {"charge": "−2", "starting_structures": "40", "it_is": "a peroxide ion", "bonds": ["O–O at 1.478 Å"], "its_anions": [{"atom": "O", "its_metals_(and_how_many_O_each_has)": "Ga at 2.03 Å (4 O), In at 2.31 Å (5 O)", "Bader_charge_e": -0.69}, {"atom": "O", "its_metals_(and_how_many_O_each_has)": "In at 2.07 Å (3 O), In at 2.40 Å (5 O), In at 2.48 Å (5 O)", "Bader_charge_e": -0.72}], "from_the_chosen_site_Å": 5.21, "film's_change": {"furthest_move": "O by 1.36 Å", "move_over_0.5_Å": "5 O and 2 In", "bonds_broken": "4 In–O", "bonds_made": "3 In–O"}, "its_own_atoms'_wavenumbers_cm⁻¹": [840, 565, 448, 317, 300, 215], "highest_filled_Kohn–Sham_level,_where_it's_over_the_valence_edge_and_lies_at_the_defect,_from_the_conduction_edge_eV": {"r²SCAN": -0.67, "HSE06": -1.73, "DD-PBE0": -2.47, "HSE06, relaxed": -1.65}, "formation_energy_eV": {"r²SCAN": 0.73, "HSE06": 0.74, "DD-PBE0": 0.08, "HISS": -0.36, "HSE06, relaxed": 0.65}, "of_which_the_images'_correction_in_r²SCAN_eV": 0.35, "to_add_for_a_free_energy_eV": {"against": "0.2 bar of O₂"}}], "between_the_charges'_forms_in_r²SCAN_Å": {"0 and −1": 1.0, "0 and −2": 5.6, "−1 and −2": 5.9}, "levels_from_the_conduction_edge_eV": {"(0/−2)": {"r²SCAN": -0.09, "HSE06": -0.34, "DD-PBE0": -0.66, "HISS": -0.87}, "(0/−1)": {"r²SCAN": -0.15, "HSE06": -0.39, "DD-PBE0": -0.72, "HISS": -0.91}, "(−1/−2)": {"r²SCAN": -0.03, "HSE06": -0.29, "DD-PBE0": -0.61, "HISS": -0.83, "HSE06, relaxed": -0.34}}, "correlation_energy_U,_the_second_electron's_level_less_the_first's_eV": {"r²SCAN": 0.12, "HSE06": 0.1, "DD-PBE0": 0.11, "HISS": 0.08}, "stablest_of_these_charges_at_the_conduction_edge,_before_any_hop": {"r²SCAN": "−2", "HSE06": "−2", "DD-PBE0": "−2", "HISS": "−2"}, "those_methods_agree_on_it": true, "notes": ["At charge 0, relaxing in HSE06 led to another structure, with a move of 0.7 Å, so that has no value."], "note_on_the_runs": "A run of rough relaxations has up to four, with the time of all and the steps of the longest.", "run_times": ["rough r²SCAN relaxations of a search, in our DFT code, 7 runs (182 atoms): 614 to 2,035 s each on 8 vCPUs (AMD EPYC, Intel Xeon).", "rough r²SCAN relaxations of a search, in our DFT code, 29 runs (180 to 182 atoms): 111 to 2,764 s each on 4 vCPUs (AMD EPYC, Intel Xeon).", "relaxations with a learned potential, and not DFT, 2 runs (182 atoms): 8 s each on one shared H100.", "r²SCAN relaxation and single point, in our DFT code (182 atoms): 841 s on 16 vCPUs (Intel Xeon).", "single points in HSE06, DD-PBE0, HISS, with the search for lower states, in our DFT code, 3 runs (182 atoms): 44 to 380 s each on one H100.", "HSE06 relaxation and single point, in our DFT code, 3 runs (182 atoms): 26 to 114 s each on one H100.", "r²SCAN force constants by finite differences, in our DFT code, 4 runs (180 to 182 atoms): 444 to 2,188 s each on 8 vCPUs (AMD EPYC, Intel Xeon).", "r²SCAN relaxation and single point, in our DFT code, 3 runs (180 to 182 atoms): 221 to 387 s each on 8 vCPUs (AMD EPYC).", "the molecule O₂ in each method, in our DFT code (2 atoms): 43 s on one H200.", "rough r²SCAN relaxations of a search, in our DFT code (180 atoms): 10 s on one H200.", "r²SCAN relaxation and single point, in our DFT code (180 atoms): 19 s on one H200.", "single points in HSE06, DD-PBE0, HISS, with the search for lower states, in our DFT code (180 atoms): 48 s on one H200.", "HSE06 relaxation and single point, in our DFT code (180 atoms): 31 s on one H200.", "single points in r²SCAN, HSE06, DD-PBE0, HISS, with the search for lower states, in our DFT code (180 atoms): 139 s on one H200.", "single points in HSE06, with the search for lower states, in our DFT code (180 atoms): 42 s on one H200."]}